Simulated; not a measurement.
{"formula": "CaIrF6", "space_group": "R-3", "property": "lattice thermal conductivity", "of": {"temperature_K": 600}, "method": {"name": "the phonons' Boltzmann equation with three-phonon, four-phonon and isotope scattering but none by spins, and wave-like tunnelling between branches, on forces from r²SCAN", "program": "The DFT code, phono3py 4.13 and FourPhonon 1.3, with our own scripts for the force constants", "known_error": "Our test against measurement left out runs that failed such a check."}, "notes": ["The crystal is taken as perfectly ordered, and any mixing of its elements on one kind of site, as in a solid solution, would usually lower the conductivity, and greatly if their masses differ widely.", "The forces are those of the ferromagnetic state that was calculated, at 0 K. Heat that the spins carry is left out, and so is their scattering of phonons. That scattering would lower the lattice's part, above all where the spins are disordered. In our test at 300 K, MnF₂, MnO and MnTe, and NiO and Fe₂O₃ with a U, came out at 0.7 to 1.4 times their measured conductivities, but Cr₂O₃ at 3.4 times.", "Wavevectors q are in the reciprocal axes of the conventional cell.", "The values leave out spin–orbit coupling.", "The remaining notes are on the crystal's structure and ground state.", "With spin–orbit coupling a gap in r²SCAN is usually too narrow, so it needn't be nearer the real one than the gap without.", "The magnetic orders were compared without spin–orbit coupling, which is strong on Ir, and can change which is lowest.", "r²SCAN can choose the wrong magnetic order, or give one to a crystal that really has none."], "caution": "Some of these results are doubtful; see the notes after them.", "values": {"conductivity_W_per_m_K": null}, "structure": {"cell": {"a": 5.29, "c": 14.804}, "sites": [["Ca", "3a", 0, 0, 0], ["Ir", "3b", 0, 0, 0.5], ["F", "18f", 0.0325, 0.3752, 0.2441]], "relaxed_in": "r²SCAN", "starting_structure": "a calculated one, made by putting other elements into a structure from the Materials Project or the Crystallography Open Database and relaxing it with the learned potential PET-OMat"}, "ground_state": {"method": "r²SCAN", "program": "dft", "energy_above_hull_meV_per_atom": 0, "magnetic_order": "ferromagnetic", "kind_of_order_is_decided_in_this_method": false}, "notes_on_the_results": {"notes": ["The conductivity isn't settled, since the fitted force constants miss the cubic forces by 29.8%, where the limit is 25%. That is a failure of the fit, which in a magnet or a metal can come of the electrons changing their state as the atoms move.", "Its phonons' widths are on average 18.5% of their frequencies, counting none as over 100%, where we trust this perturbation theory only up to 8%. Without four-phonon scattering, whose calculated rates are unsure once they are so high, the mean width would be 10.2%. The solution itself came to 1.15 W/(m K), as a mean over directions. That and the figures below may be far off, and count as no values. In our tests, crystals that were too anharmonic mostly came out at 0.4 to 0.9 times their measured conductivities, but CuI at 4 times. The force constants were fitted to the forces in 170 randomly displaced supercells, with Born charges found by perturbation theory with PBEsol+U, on the crystal as relaxed in that, with a U of 2.5 eV on Ir.", "By direction, the solution came to 1.05 W/(m K) in the plane of a and b, and 1.37 along c.", "The heat capacity is 2.65 MJ/(m³ K). In displacements as large as classical thermal motion's, the cubic forces are 29% of the harmonic ones. The strongest bonds set that figure, which says little of a loosely held atom. Over all the modes, most of which carry little heat, the phonons' widths are on average 18.5% of their frequencies, and would be 10.2% without four-phonon scattering. Four-phonon collisions make 40% of the scattering of those that carry the heat.", "Half of the heat is carried by phonons below 48 cm⁻¹, and nine tenths below 271, in a spectrum that reaches 638 and whose widest gap runs from 477 to 536. Half is carried by free paths of over 1.2 nm, in modes that hold 4.0% of the heat capacity. Half is carried by phonons that are faster than 2.2 km/s, and half by those that live longer than 0.64 ps. These medians follow whichever modes still carry the heat, so more scattering can raise them.", "By frequency, in steps of 50 cm⁻¹ from zero, the shares of the heat are 53, 14, 5, 5, 8, 8 and 1%, with 5% above 350. By branch, counted from the lowest at each wavevector, the first 6 carry 22, 24, 16, 2, 1 and 6%, and the other 18 together 28%.", "These are the 8 modes with the largest shares of the heat on this mesh of 1,089 wavevectors, each with its number of equivalent wavevectors, its frequency, speed and lifetime, and their joint share: branch 3 at q = (1/11, 0, 0), ×6, 20 cm⁻¹, 3.4 km/s, 4.8 ps, 3.4%; branch 2 at q = (1/11, 0, 0), ×6, 12 cm⁻¹, 2.7 km/s, 6.8 ps, 3.0%; branch 1 at q = (1/11, 0, 0), ×6, 10 cm⁻¹, 2.2 km/s, 5.7 ps, 1.6%; branch 3 at q = (1/11, 0, 1/3), ×6, 29 cm⁻¹, 3.3 km/s, 2.1 ps, 1.5%; branch 2 at q = (0, 1/11, 1/3), ×6, 16 cm⁻¹, 2.5 km/s, 3.8 ps, 1.4%; branch 1 at q = (0, 1/11, 1/3), ×6, 11 cm⁻¹, 2.2 km/s, 4.0 ps, 1.2%; branch 3 at q = (0, 0, 1/3), ×2, 21 cm⁻¹, 2.9 km/s, 4.7 ps, 1.1%; branch 2 at q = (1/11, 0, 1/3), ×6, 26 cm⁻¹, 3.3 km/s, 1.6 ps, 1.1%. The modes nearest Γ also stand for the longer waves that the mesh misses, so their shares, and those of the lowest frequencies, depend on the mesh. The four-phonon rates are sampled at random, so the lifetime and share of a mode that is scattered mostly that way can be far off.", "It would be 38% higher without four-phonon scattering, the same with one isotope of each element, and 1% lower by relaxation times, which treat every collision as resisting the flow. Tunnelling between modes gives 56% of it, or 0.64 W/(m K), which is left out of the shares of the heat above. Our own correction for the longest sound waves, which phono3py's mesh samples poorly, gives 3% of the conductivity. In grains of 100 nm, whose walls scatter every phonon, it is 1.14 W/(m K), or 99% as much. That includes 0.64 W/(m K) of tunnelling, which was calculated again with the walls' scattering added to the modes' widths. Of the heat in those grains, tunnelling aside, half is carried below 49 cm⁻¹ and nine tenths below 272, and the lowest three branches carry 61%. With tunnelling, the conductivity within such a grain is 1.03 W/(m K) along a, 1.03 along b and 1.35 along c. Tunnelling isn't calculated again for the mean values without four-phonon scattering and with one isotope of each element, but is held at 0.64 W/(m K).", "By the fitted force constants, the lowest optical mode at Γ is 103 cm⁻¹, with 100% of its kinetic energy on F; and the lowest mode of the waves that double the cell, at q = (0, 1/2, 1), is 31 cm⁻¹, moving the atoms mostly perpendicular to c, with 58% of its kinetic energy on Ir, 31% on F and 11% on Ca. Under 40 cm⁻¹ the fit can be off by tens of cm⁻¹, and can hide a weak instability. A mode can be low because its atoms are heavy, so these shares needn't show which atom is held most loosely.", "At 600 K its phonons are strongly damped. Heat then also shifts their frequencies, which is left out, and can change the value by a third or more.", "A separate calculation of its harmonic spectrum, by frozen waves, found no imaginary mode at its own wavevectors.", "The remaining notes are on the crystal's structure and ground state.", "The magnetic order is undecided, since the lowest states are too close to rank with confidence.", "The gap depends on the order: in r²SCAN and on the same k-points, another state, with opposed spins and no net moment, has a gap that is 0.09 eV wider.", "Without a U, the gap in r²SCAN of a compound with moments on an open d shell can be several times too narrow.", "Spin–orbit coupling takes the ground state's largest spin moment from 0.52 to 0.33 μB."]}, "run_times": {"this_property": ["Drawing of randomly displaced supercells: 2 s on 4 vCPUs (AMD EPYC).", "r²SCAN single point, 174 runs (spin-polarised): from 25 s (24 atoms, 50 k-points) to 4.8 min (40 atoms, 84 k-points) on 16 vCPUs (AMD EPYC), summing to 3.6 h.", "PBEsol+U single point, 6 runs (8 atoms, spin-polarised): from 6 s (50 k-points, light settings) to 17 s (7×7×7 k-mesh) on 4 vCPUs (AMD EPYC), summing to 60 s.", "PBEsol+U search for the lowest filling of the orbitals, 2 runs (8 atoms, 25 k-points, spin-polarised, light settings): 3 to 13 s each on 4 vCPUs (AMD EPYC).", "PBEsol+U relaxation (8 atoms, 196 k-points, spin-polarised, 7 steps): 10 s on 16 vCPUs (AMD EPYC).", "PBEsol+U single point with band energies (8 atoms, 7×7×7 k-mesh, bands at 174 k-points, spin-polarised): 9 s on 16 vCPUs (AMD EPYC).", "PBEsol+U single point with band energies (8 atoms, 7×7×7 k-mesh, bands at 30 k-points, spin-polarised): 16 s on 4 vCPUs (AMD EPYC).", "PBEsol+U DFPT permittivity and Born charges with their ground state (8 atoms, 6×6×6 k-mesh, further k-points of its own for the field's response, spin-polarised): 20 s on 16 vCPUs (AMD EPYC).", "phono3py and FourPhonon, phonon Boltzmann transport with three-phonon scattering and randomly sampled four-phonon processes, after a fit of force constants to given forces (8 atoms, 1,089 three-phonon q-points): 5.1 min on 16 vCPUs (AMD EPYC).", "Together these used 58 vCPU-hours."]}}